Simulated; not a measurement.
{"material": "amorphous Ge₃₈Se₅₇S₅", "family": "selector and phase-change alloys", "design": {"base": "Se", "second": "Ge", "second_percent": 38, "third": "S", "third_percent": 5, "fourth": null, "fourth_percent": 0}, "nominal_atomic_percent": {"Ge": 38.0, "S": 5.0, "Se": 57.0}, "method": "One cell of this glass, which learned potentials quenched from the melt and DFT then relaxed. One cell's values scatter about the glass's. The melts were cooled under a load, which was chosen to bring six trial glasses near their measured densities. So fast a quench leaves more disorder than a real glass has, and the composition may really crystallise or unmix. VASP then calculated the cells in r²SCAN+rVV10 at one k-point, without spin. A cell counts as relaxed if no force is over 0.15 eV/Å. A learned potential proposes how the ions follow a strain or a field, and directions in which it slides are pinned. That can leave one cell's modulus a fifth too high. The moduli are Voigt's averages, an upper bound. Neighbours are counted within 0.4 Å of the sum of their covalent radii but not across four-membered rings, and their means are over the atoms. The mean bond length averages each kind of bond's median. The formation energy is from the elements' crystals and molecules, whose runs had their own cutoff and k-meshes, with no correction. The electrons' responses are plain r²SCAN's. The spectrum is of independent electrons on a finer mesh, with the empty bands raised by HSE06's shift. Tauc's line is fitted where α is 100,000 to 400,000 per cm. The index is at 1550 nm, from that spectrum alone. The index leaves out the defects' absorption, below the Tauc gap or under 0.25 eV in r²SCAN. A nearly gapless cell's index can be a fifth from the others'.", "check_against_measurements": {"summary": "Against measurements on chalcogenide films and glasses, this method's mean error, and its root-mean-square error in a change, were: density 3% low and 4% (32 cases, and 1 with no value); Young's modulus 14% low and 20% (32 cases); index 7% high and 11% (18 cases); dielectric constant κ 4% high and 24% (8 cases, and 2 with no value); Tauc gap 22% low and 29% (27 cases). Over amorphous materials of all sorts, they were 1% high and 2% for 50 bond lengths, and 1% high and 13% for 53 coordination numbers. Between like materials the Tauc gap did no better than predicting no change. There were too few cases to judge dielectric constant κ. No formation energy or thermal conductivity was compared.", "properties": {"density": {"bar": "met", "least_change_taken_as_resolved": "10%"}, "Young's modulus": {"bar": "missed, with an error in a change of 20%, against a bar of 13% and 44% for predicting no change", "least_change_taken_as_resolved": "22%"}, "refractive index": {"bar": "missed, with an error in a change of 11%, against a bar of 3.5% and 22% for predicting no change", "least_change_taken_as_resolved": "13%"}, "mean bond length": {"bar": "missed, with an error in a change of 2.7% among films, against a bar of 2% and 22% for predicting no change", "least_change_taken_as_resolved": "4%"}, "mean coordination number": {"bar": "missed, with an error in a change of 13% (15% among films), against a bar of 10% and 69% for predicting no change", "least_change_taken_as_resolved": "17%"}}, "failed": {"Tauc gap, between like materials": "an error in a change of 29%, against a bar of 9% and 24% for predicting no change"}}, "atoms_in_the_cell": {"Ge": 38, "S": 5, "Se": 57}, "density_g_per_cm3": 4.191, "youngs_modulus_gpa": 19.362, "mean_coordination": 2.74, "mean_bond_length_angstrom": 2.379, "formation_energy_ev_per_atom": -0.199, "static_dielectric_constant": 10.288, "refractive_index": 2.635, "tauc_gap_ev": 1.454, "bulk_modulus_gpa": 14.851, "shear_modulus_gpa": 7.547, "electronic_dielectric_constant": 6.668, "hse06_gap_between_levels_at_gamma_ev": 1.378, "failures": [], "structure_from_the_learned_potential": {"cubic_cell_side_angstrom": 14.217, "positions_angstrom": {"Ge": [[9.209, 5.145, 6.184], [0.421, 11.164, 9.038], [3.345, 2.364, 13.743], [4.099, 6.979, 12.269], [7.312, 7.287, 8.538], [0.002, 10.495, 5.6], [10.802, 3.581, 9.023], [0.313, 1.974, 3.75], [9.577, 3.883, 0.667], [11.435, 0.408, 7.592], [2.981, 3.839, 10.463], [12.81, 4.227, 6.36], [4.056, 8.639, 1.908], [14.072, 6.104, 3.503], [6.09, 9.306, 10.582], [7.636, 13.304, 3.005], [5.753, 1.55, 11.311], [12.864, 4.803, 1.744], [11.39, 9.7, 0.939], [4.429, 13.792, 4.801], [1.967, 5.726, 0.58], [11.947, 12.499, 13.271], [10.686, 2.37, 4.146], [2.526, 7.985, 9.08], [1.746, 13.759, 1.795], [8.44, 10.959, 8.291], [5.983, 13.976, 8.148], [5.033, 12.381, 1.498], [7.133, 9.961, 0.965], [9.272, 10.667, 11.867], [8.925, 3.328, 12.019], [11.627, 10.966, 6.818], [3.885, 2.553, 6.816], [7.293, 8.008, 3.972], [0.56, 12.663, 12.394], [10.133, 0.255, 1.531], [13.307, 8.392, 2.968], [5.507, 5.778, 5.706]], "S": [[12.43, 4.97, 8.397], [4.844, 10.309, 0.345], [7.196, 7.361, 10.781], [11.601, 11.923, 1.172], [12.679, 12.085, 5.227]], "Se": [[5.813, 5.549, 8.037], [2.129, 5.969, 2.898], [0.44, 5.527, 5.745], [6.548, 11.155, 3.312], [1.739, 11.186, 7.044], [8.021, 13.411, 0.705], [10.743, 2.527, 13.316], [14.019, 13.844, 3.077], [5.344, 12.367, 6.507], [2.204, 12.366, 14.126], [2.654, 0.784, 5.808], [1.892, 2.23, 11.868], [5.314, 3.832, 10.791], [6.133, 2.001, 7.363], [12.354, 12.179, 8.788], [6.364, 9.603, 8.127], [13.319, 0.194, 13.058], [14.206, 4.739, 13.973], [0.429, 8.977, 9.988], [11.014, 9.08, 3.217], [2.111, 6.065, 10.947], [3.154, 12.326, 3.307], [13.276, 10.83, 12.265], [12.764, 8.892, 6.627], [6.397, 7.559, 1.658], [5.322, 1.095, 13.59], [9.349, 10.761, 6.147], [2.474, 1.808, 1.692], [3.766, 9.321, 10.948], [12.499, 2.488, 2.25], [7.66, 4.511, 13.622], [13.413, 8.522, 0.599], [8.815, 2.508, 2.435], [9.749, 13.676, 3.958], [9.867, 9.74, 9.746], [2.546, 7.921, 14.02], [7.541, 5.279, 4.456], [6.923, 11.069, 11.882], [9.44, 7.115, 7.511], [0.887, 9.854, 3.549], [5.052, 7.984, 5.125], [11.631, 1.522, 9.782], [4.025, 4.088, 4.991], [11.151, 5.098, 4.778], [8.068, 1.414, 10.898], [1.537, 12.896, 10.244], [10.778, 5.841, 1.202], [2.176, 3.376, 8.288], [8.21, 13.274, 8.829], [9.994, 8.924, 13.327], [9.972, 12.907, 12.057], [13.192, 1.884, 6.186], [9.686, 4.993, 10.537], [3.996, 4.607, 0.017], [9.299, 3.001, 7.232], [4.631, 14.045, 10.1], [6.01, 0.806, 3.577]]}}, "structure_relaxed_by_dft": {"cubic_cell_side_angstrom": 14.327, "positions_angstrom": {"Ge": [[9.28, 5.239, 6.124], [0.256, 11.067, 9.278], [3.414, 2.315, 13.832], [4.344, 7.015, 12.348], [7.065, 7.584, 8.083], [14.257, 10.611, 5.892], [10.742, 3.539, 8.862], [0.366, 2.184, 3.89], [9.764, 3.914, 0.589], [10.898, 0.194, 7.65], [3.181, 3.833, 10.56], [12.914, 4.287, 6.292], [4.055, 8.725, 1.941], [14.195, 6.174, 3.457], [6.236, 9.429, 10.725], [7.631, 13.388, 3.065], [5.874, 1.498, 11.406], [13.044, 4.854, 1.684], [11.634, 9.847, 0.941], [4.401, 14.0, 4.798], [2.1, 5.722, 0.574], [12.124, 12.607, 13.362], [10.9, 2.427, 4.126], [2.727, 8.042, 9.266], [1.676, 13.897, 1.881], [8.408, 11.192, 8.448], [6.057, 14.088, 8.16], [5.016, 12.498, 1.561], [7.149, 10.036, 1.006], [9.406, 10.772, 12.037], [9.072, 3.359, 12.009], [11.486, 11.152, 6.893], [3.933, 2.561, 6.866], [7.256, 7.999, 4.069], [0.659, 12.683, 12.466], [10.174, 0.227, 1.601], [13.483, 8.489, 3.008], [5.515, 5.667, 5.763]], "S": [[12.451, 4.909, 8.35], [4.843, 10.436, 0.407], [7.106, 7.426, 10.502], [11.801, 12.065, 1.19], [12.678, 12.151, 5.303]], "Se": [[5.984, 5.331, 7.994], [2.167, 5.969, 2.903], [0.378, 5.699, 5.744], [6.501, 11.279, 3.376], [1.738, 11.233, 7.211], [8.079, 13.489, 0.763], [10.947, 2.626, 13.305], [14.2, 14.091, 3.348], [5.244, 12.555, 6.487], [2.032, 12.328, 0.126], [2.623, 0.845, 5.846], [2.049, 2.183, 11.902], [5.509, 3.778, 10.851], [6.177, 2.008, 7.403], [11.738, 12.548, 8.815], [6.122, 10.595, 8.648], [13.536, 0.162, 13.105], [0.079, 4.874, 14.033], [0.676, 8.763, 10.22], [11.181, 9.136, 3.187], [2.333, 6.029, 11.059], [3.148, 12.469, 3.345], [13.38, 10.9, 12.319], [12.711, 9.116, 6.96], [6.379, 7.646, 1.678], [5.395, 1.057, 13.696], [9.214, 10.755, 6.272], [2.465, 1.803, 1.63], [3.925, 9.338, 11.246], [12.696, 2.562, 2.19], [7.86, 4.574, 13.644], [13.719, 8.766, 0.65], [8.983, 2.566, 2.372], [9.74, 13.747, 3.997], [9.8, 9.856, 9.87], [2.717, 7.903, 14.142], [7.579, 5.342, 4.395], [7.074, 10.988, 12.337], [9.558, 7.027, 7.509], [0.911, 9.797, 3.905], [4.989, 7.87, 5.148], [11.484, 1.486, 9.689], [4.04, 4.004, 4.978], [11.235, 5.038, 4.65], [8.204, 1.344, 11.095], [1.804, 12.718, 10.477], [10.953, 5.886, 1.168], [2.291, 3.388, 8.392], [8.399, 13.562, 8.769], [10.262, 9.039, 13.457], [10.077, 13.027, 12.278], [13.309, 1.984, 6.049], [9.579, 4.957, 10.359], [4.103, 4.536, 0.042], [9.335, 3.01, 6.98], [4.775, 14.101, 10.187], [6.023, 0.844, 3.554]]}}, "run_times": ["melt and quench on a learned NEP in LAMMPS, and an anneal on PET-MAD-S 1.6, 6 runs (100 atoms): 1,084 to 1,241 s each on 4 vCPUs (AMD EPYC).", "r²SCAN+rVV10 relaxation in VASP, 6 runs (100 atoms): 695 to 1,880 s each on 16 vCPUs (AMD EPYC, Intel Xeon).", "r²SCAN response to a field in VASP, 4 runs (100 atoms): 1,166 to 2,635 s each on 16 vCPUs (AMD EPYC, Intel Xeon).", "r²SCAN+rVV10 force constants in VASP, 4 runs (100 atoms): 455 to 734 s each on 16 vCPUs (AMD EPYC, Intel Xeon).", "r²SCAN+rVV10 elastic constants in VASP, 6 runs (100 atoms): 869 to 1,603 s each on 16 vCPUs (AMD EPYC, Intel Xeon).", "HSE06 levels in VASP, 4 runs (100 atoms): 156 to 237 s each on 16 vCPUs (AMD EPYC, Intel Xeon).", "r²SCAN optical spectrum in VASP, 4 runs (100 atoms): 372 to 556 s each on 16 vCPUs (AMD EPYC, Intel Xeon)."]}